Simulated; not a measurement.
{"formula": "BaLaNiS3", "space_group": "Cmcm", "property": "orbital make-up of the electronic states", "method": {"name": "r²SCAN+rVV10, with Löwdin's projections of the states", "program": "our DFT code", "known_error": "In our tests on 61 crystals, our DFT code and VASP agreed within 0.05 eV on a centre and 1 point on a share nine times in ten, but another choice of orbitals often changes a share by 10 to 60% of itself, and typically moves a centre by 0.1 eV, or by 0.3 for an early metal's d and 0.7 for a metal's p."}, "notes": ["Our DFT code projects the states on free atoms' orbitals, made orthogonal by Löwdin's method, and our own script averages over energy, so counts and shares are approximate.", "A shell's centre is the mean energy of the middle 80% of its filled states, over all its element's atoms, and its marks are the means around their 10% and 90% points. Its count includes its share of the bonds, so a formally empty shell has one too.", "Energies are from the valence-band top, and states are counted down to −12 eV, or −17 for Ba 5p, La 5d and S 3p. A shell may have gaps between its marks, so its centre is a mean and needn't be a level. Weight in a distant band can pull a mark far out, and the centre too.", "The shares of the highest filled and the lowest empty state are means over any states that are degenerate with them. Those within 0.3 eV can differ, since a flatter band nearby can outweigh that state.", "The rest of the states lies in shells that aren't named, such as most elements' outer s, or in no orbital, as between the atoms. Most metals' empty p shells aren't projected on, so their neighbours' counts and shares take in part of that weight.", "The empty d shell of Ba is projected on for the shares, and not for the counts.", "The d shells of Ba and La are wide enough to take in part of the neighbours' states, so their weight in the filled states can be too high.", "The f shell of La is empty in the free atom, so its count is mixed in from other states, and its weight in the filled states depends much on the projection.", "These states are calculated without spin–orbit coupling, which would split Ba 5p.", "The remaining notes are on the crystal's structure and ground state.", "r²SCAN's large moments can open a gap in a chalcogenide or pnictide of Fe, Co or Ni that is really a metal, as FeSe is, though a real gap may also be over twice as wide.", "r²SCAN+rVV10 can choose the wrong magnetic order, or give one to a crystal that really has none."], "structure": {"cell": {"a": 4.161, "b": 12.903, "c": 10.945}, "sites": [["Ba", "4c", 0, 0.2592, 0.25], ["La", "4a", 0, 0, 0], ["Ni", "4c", 0, 0.5358, 0.25], ["S", "4c", 0, 0.9452, 0.25], ["S", "8f", 0, 0.3611, 0.5766]], "relaxed_in": "r²SCAN+rVV10", "starting_structure": "a calculated one from the Alexandria database"}, "values": {"filled_shells": {"Ba 5p": {"electrons_per_atom": 6.0, "centre_eV": -13.24, "lower_mark_eV": -13.9, "upper_mark_eV": -12.2}, "La 5d": {"electrons_per_atom": 1.9, "centre_eV": null, "lower_mark_eV": null, "upper_mark_eV": -1.0}, "La 4f": {"electrons_per_atom": 0.2, "centre_eV": -1.97, "lower_mark_eV": -4.0, "upper_mark_eV": -0.3}, "Ni 3d": {"electrons_per_atom": 8.7, "centre_eV": -1.61, "lower_mark_eV": -3.8, "upper_mark_eV": -0.3}, "S 3p": {"electrons_per_atom": 4.9, "centre_eV": -3.2, "lower_mark_eV": -4.7, "upper_mark_eV": -1.4}}, "shares_within_0.3_eV_of_the_valence_band_top_percent": {"Ni 3d": 69, "S 3p": 20, "La 5d": 4, "Ba 5d": 2, "La 4f": 2, "the rest": 3}, "shares_within_0.3_eV_of_the_conduction_band_bottom_percent": {"Ni 3d": 66, "S 3p": 14, "Ba 5d": 10, "La 5d": 4, "La 4f": 2, "the rest": 5}, "shares_of_the_highest_filled_state_percent": {"Ni 3d": 60, "S 3p": 33, "La 4f": 4, "Ba 5d": 2, "the rest": 2}, "shares_of_the_lowest_empty_state_percent": {"Ni 3d": 49, "Ba 5d": 21, "La 5d": 13, "S 3p": 11, "La 4f": 1, "the rest": 5}}, "ground_state": {"method": "r²SCAN+rVV10", "program": "our DFT code", "energy_above_hull_meV_per_atom": 60, "magnetic_order": "antiferromagnetic"}, "notes_on_the_results": {"notes": ["Part of La 5d lies far down, among the s bands, which pull its lower mark down to −12.8 eV, and can pull its centre too, which comes out at −4.26 eV, so neither is given as a value.", "The highest energy at which Ba 5p holds most of the states is −13.00 eV, with no empty range between that and the next filled states."]}, "run_times": {"this_property": ["Our DFT code, r²SCAN+rVV10 single point with density of states, 2 runs (24 atoms, 60 k-points, 360-point k-mesh for the density of states, spin-polarised): 4.1 to 4.6 min each on 16 vCPUs (AMD EPYC).", "Of these, the runs added for the analysis of the shells (methods run: r²SCAN+rVV10) used 73 vCPU-minutes.", "Of these, the runs added for the analysis of the band edges (methods run: r²SCAN+rVV10) used 65 vCPU-minutes.", "A calculation may also rest on runs that weren't added for it."]}}